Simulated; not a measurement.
{"formula": "ScCu3Zn6", "space_group": "P2_1/c", "property": "electric field gradients and quadrupole couplings", "method": {"name": "r²SCAN", "program": "dft", "known_error": "In our tests on 74 crystals, 83 quadrupole couplings of various elements lay typically 10% from the measured ones, and within 25% four times in five, though small ones can be far off."}, "notes": ["The gradients are for atoms at rest. Vzz is the tensor's principal value of largest size. A coupling is the size of eQVzz/h, for the isotope's tabulated quadrupole moment Q (Stone, IAEA, INDC(NDS)-0833, 2021). A site's number counts its element's sites in the structure's order."], "caution": "Some of these results are doubtful; see the notes after them.", "structure": {"cell": {"a": 6.401, "b": 6.371, "c": 8.077, "beta": 119.33}, "sites": [["Sc", "2a", 0, 0, 0], ["Cu", "2b", 0.5, 0, 0], ["Cu", "4e", 0.2267, 0.19, 0.4181], ["Zn", "4e", 0.1384, 0.0235, 0.6738], ["Zn", "4e", 0.2618, 0.6805, 0.8745], ["Zn", "4e", 0.4718, 0.1906, 0.263]], "relaxed_in": "r²SCAN", "starting_structure": "a calculated one from the Alexandria database"}, "values": {"sites": {"Sc": {"Vzz_1e21_V_per_m2": 3.31, "asymmetry": 0.64, "isotope": "45Sc", "quadrupole_coupling_size_MHz": 17.6, "highest_NQR_line_MHz": 3.61}, "Cu1": {"Vzz_1e21_V_per_m2": -2.38, "asymmetry": 0.96, "Vzz_axis": "towards a neighbouring Cu", "isotope": "63Cu", "quadrupole_coupling_size_MHz": 12.6, "highest_NQR_line_MHz": 7.23}, "Cu2": {"Vzz_1e21_V_per_m2": 3.13, "asymmetry": 0.73, "Vzz_axis": "at 55° to its shortest bond (to Zn)", "isotope": "63Cu", "quadrupole_coupling_size_MHz": 16.6, "highest_NQR_line_MHz": 9.02}, "Zn1": {"Vzz_1e21_V_per_m2": 2.78, "asymmetry": 0.45, "isotope": "67Zn", "quadrupole_coupling_size_MHz": 8.2, "highest_NQR_line_MHz": 2.37}, "Zn2": {"Vzz_1e21_V_per_m2": -5.86, "asymmetry": 0.36, "isotope": "67Zn", "quadrupole_coupling_size_MHz": 17.3, "highest_NQR_line_MHz": 5.06}, "Zn3": {"Vzz_1e21_V_per_m2": 4.89, "asymmetry": 0.71, "isotope": "67Zn", "quadrupole_coupling_size_MHz": 14.4, "highest_NQR_line_MHz": 4.0}}}, "ground_state": {"method": "r²SCAN", "program": "dft", "energy_above_hull_meV_per_atom": 56, "magnetic_order": "none"}, "notes_on_the_results": {"notes": ["By Löwdin's projections, Cu1's d orbitals hold 9.80 electrons, and dxy + dx²−y² − (dxz + dyz)/2 − dz² is 0.00, with z along the axis of Vzz; Cu2's d orbitals hold 9.79 electrons, and dxy + dx²−y² − (dxz + dyz)/2 − dz² is −0.02, with z along the axis of Vzz. These counts move charge from anions to cations, so they compare only between sites with like neighbours, and to about 0.03 electron. A positive imbalance makes Vzz more positive, but uneven p orbitals, which aren't counted, often outweigh it.", "At Sc, Zn1, Zn2 and Zn3, a coarser mesh of k-points may change the gradient by up to a quarter, or by 0.04 × 10²¹ V/m² where it is small.", "Where the asymmetry is near 1, Vzz's sign and axis say little."]}, "run_times": {"this_property": ["r²SCAN single point with electric field gradients, 2 runs (20 atoms): 53 s (300 k-points) and 1.8 min (672 k-points) on 16 vCPUs (Intel Xeon).", "r²SCAN single point (20 atoms, 300 k-points): 1.7 min on 16 vCPUs (Intel Xeon).", "Together these used 69 vCPU-minutes."]}}